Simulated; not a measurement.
{"formula": "SrLaSbTe", "space_group": "R3m", "property": "electric field gradients and quadrupole couplings", "method": {"name": "r²SCAN+rVV10", "program": "dft", "known_error": "In our tests on 74 crystals, 83 quadrupole couplings of various elements lay typically 10% from the measured ones, and within 25% four times in five, though small ones can be far off."}, "notes": ["The gradients are for atoms at rest. Vzz is the tensor's principal value of largest size. A coupling is the size of eQVzz/h, for the isotope's tabulated quadrupole moment Q (Stone, IAEA, INDC(NDS)-0833, 2021).", "Spin–orbit coupling is left out, which can move the gradients at and beside Sb and Te. In our tests it moved some heavy elements' by next to nothing, and Bi's in Bi₂Se₃ by over half.", "The remaining notes are on the crystal's structure and ground state.", "Without spin–orbit coupling, a narrow gap in r²SCAN+rVV10 of a compound of Sb, Te, Hg or Tl can be too wide as well as too narrow.", "With spin–orbit coupling a gap in r²SCAN+rVV10 is usually too narrow, so it needn't be nearer the real one than the gap without."], "values": {"sites": {"Sr": {"Vzz_1e21_V_per_m2": -0.21, "asymmetry": 0.0, "isotope": "87Sr", "quadrupole_coupling_size_MHz": 1.58, "highest_NQR_line_MHz": 0.264}, "La": {"Vzz_1e21_V_per_m2": 1.42, "asymmetry": 0.0, "isotope": "139La", "quadrupole_coupling_size_MHz": 7.06, "highest_NQR_line_MHz": 1.51}, "Sb": {"Vzz_1e21_V_per_m2": 2.8, "asymmetry": 0.0, "Vzz_axis": "along c", "isotope": "121Sb", "quadrupole_coupling_size_MHz": 36.7, "highest_NQR_line_MHz": 11.0}, "Te": {"Vzz_1e21_V_per_m2": -2.08, "asymmetry": 0.0}}}, "structure": {"cell": {"a": 4.674, "c": 22.954}, "sites": [["Sr", "3a", 0, 0, 0], ["La", "3a", 0, 0, 0.4928], ["Sb", "3a", 0, 0, 0.7514], ["Te", "3a", 0, 0, 0.2448]], "relaxed_in": "r²SCAN+rVV10", "starting_structure": "a calculated one from the Alexandria database"}, "ground_state": {"method": "r²SCAN+rVV10", "program": "dft", "energy_above_hull_meV_per_atom": 66, "magnetic_order": "none"}, "notes_on_the_results": {"notes": ["By Löwdin's projections, Sb's p orbital along the axis of Vzz holds 1.34 electrons, and the two across it 1.33 each on average. These counts move charge from anions to cations, so they compare only between sites with like neighbours, and to about 0.03 electron. In our tests an imbalance of under 0.2 electron followed the gradient poorly."]}, "run_times": {"this_property": ["r²SCAN+rVV10 single point with electric field gradients (4 atoms, 256 k-points): 12 s on 4 vCPUs (AMD EPYC).", "r²SCAN+rVV10 single point (4 atoms, 256 k-points): 14 s on 4 vCPUs (AMD EPYC).", "Together these used 1.7 vCPU-minutes."]}}